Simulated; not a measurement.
{"step": "Ir(acac)3* → Ir(CH3C(O)CC(CH3)O)(acac)2* + H*", "covered_by": "O*, 10 in the cell, or 5.5 a nm²", "abbreviations": {"acac": "acetylacetonate, C5H7O2"}, "face": "Ir(211)", "about": "Part of a network of reactions for the thermal atomic layer deposition of Ir on itself. The slab was cut from the crystal at rev-vdW-DF2's lattice (a = 3.859 Å), and is 8.5 Å thick, with its lowest 50% of atoms held. It has (111) terraces three atoms wide, between (100) steps. In rev-vdW-DF2's tests of this slab with Cl, CO and an adatom, a finer k-mesh than the energies' moved an energy of adsorption by up to 0.008 eV (0.4%), a wider cell (where the site was the same) by 0.009 eV (0.5%), and more held layers by 0.02 eV (1.2%), where the percentages are of those energies' mean size.", "method": "Plane-wave PAW DFT in our DFT code. rev-vdW-DF2 made the structures and vibrations, from starts that learned potentials proposed, and r²SCAN+rVV10, optB88-vdW and RPBE are single points on those structures. optB88-vdW is close kin to rev-vdW-DF2, so their agreement shows little. RPBE has no dispersion, so it binds large fragments too weakly, to the slab and to each other. A star marks what is adsorbed. Energies are electronic, with no zero-point energy unless they say so. PET-MAD ran with D3 dispersion. The slab is Ir120, with its lowest 60 atoms held, in a cell of 1.82 nm² by 30 Å, with a dipole correction. Its k-mesh is 2×2 shifted for structures and 2×2 shifted for energies, which are extrapolated from a Gaussian smearing of 0.2 eV. Each energy had a search for lower electronic states. rev-vdW-DF2's also tested for a magnet, and the other methods have spin only where it found one. In a bond or a structure the slab's atoms are marked (s) and the layer's (l), and z is from the slab's highest atom under the layer alone. Atoms count as bonded within 1.22 times the sum of their covalent radii plus 0.1 Å, and hollows of different stacking aren't told apart. Wavenumbers are with the slab held still, so by the reduced mass the stretch of a bond to one of its atoms is too low, by up to about half where that atom is much the lighter. The layer is held still too, so the stretch of a heavy atom's bond to one of its light atoms can be several times too low. The layer's copies are spectators, and whatever the equation names is added to them. Every structure has that same count, which stay whole on the slab but are arranged anew, and its energy is taken against the layer alone, as its own search arranged it, which needn't be the lowest way. What is added can squeeze the spectators into the rest of a small cell, which can cost more than on a wide face at this coverage. Only a metal atom that is added, bare or in a complex, may bond to spectators, and not if one of its ligands is their like. Any other bond to one counts as another species, and so as another step. Whether such a layer would form, or last at a process's temperature, isn't tested here. Each reactant and product is at its lowest found, in a cell of its own with the whole layer. But Ir(acac)3* was sought by landing the free molecule, so a lower form may lie behind a barrier. A path may pass through such a form, and the values still count from the given one.", "the_layer_alone_in_rev-vdW-DF2": {"copies_by_their_bonds": {"O to 2 Ir": 9, "O to 3 Ir": 1}}, "search": "The learned potential PET-MAD began 18 scans and 40 guesses with the bonds half made, tried tops in 64 further arrangements of the spectators, and refined the lowest. A further search put DFT's top on the clean face among the spectators. Another search began from a low pose of Ir(acac)3* that DFT had relaxed. DFT tried only the lowest few paths, and a lower one may exist. Moves between sites, of the spectators too, are taken to be faster than the step.", "known_errors": ["Against 15 barriers of small molecules on Ru, Rh, Ir and NiAl, derived from measurements (three are those of functionals that match molecular beams, one of them RPBE), the mean absolute error was 0.41 eV (46% of the mean size) in rev-vdW-DF2, 0.50 (55%) in r²SCAN+rVV10, 0.35 (39%) in optB88-vdW and 0.16 (18%) in RPBE. On average rev-vdW-DF2 put the 7 from the gas 0.56 eV (77%) too low, the 5 splittings on the surface 0.29 eV (31%) too low and the 3 recombinations 0.28 eV (22%) too high. In rev-vdW-DF2, 29 differences between them of over 0.2 eV (0.87 on average) were 58% off, and 86% had the right sign. So rev-vdW-DF2 missed our pass mark (0.2 eV and 25%, with differences under 50% off and 85% right in sign). RPBE met it. Trends between faces are barely tested. No measured case had a halogen, a precursor or a large ligand, or was on Mo or a silicide.", "In all 26 whole reactions that were checked against tabulated enthalpies (of metal halides, carbonyls and RuO₄), all four methods put the way from the gaseous precursor to the film too far uphill, by a mean 1.6 to 1.9 eV a molecule (47% to 57% of the mean size). Their spread doesn't show this error, and how it's shared among the steps is unknown.", "That check is of clean faces. Among spectators only two values were checked, water's binding among O on Ru and CO's barrier to burning among O on Rh (with 0.44 of a layer, against the measured 0.5), and the mean absolute error was 0.18 eV (20% of the mean size) in rev-vdW-DF2, 0.33 (37%) in r²SCAN+rVV10, 0.18 (21%) in optB88-vdW and 0.27 (30%) in RPBE. These are too few for a pass.", "A lower arrangement may exist. A fragment that is no step's reactant has seldom had such a start.", "Of 161 random states and tops on covered faces, a search twice as long from another seed found one lower by over 0.1 eV for 29 (18%), by 1.12 eV at most, and only a higher one for 25. It found one for 1 of the 2 that had none.", "In 14 random cases with no spin in the narrower cells, VASP's r²SCAN+rVV10 gave the saddles' heights over their two ends within 0.008 eV of this program's on average (1.0% of their mean size), and 0.04 eV at worst."], "outcome": "The top is a saddle that was converged on DFT's forces, with a negative curvature along its mode. DFT relaxations from its two sides gave the structures before and after it. Those could stop at 0.05 eV/Å, so either may be a shelf and no true minimum.", "top_above_the_reactants_eV": {"covered": {"rev-vdW-DF2": 1.19, "r²SCAN+rVV10": 1.23, "optB88-vdW": 1.27, "RPBE": 1.2, "range": "0.08 eV, 7% of their mean size (0.08 eV without RPBE)"}, "clean": {"rev-vdW-DF2": 0.65, "r²SCAN+rVV10": 0.43, "optB88-vdW": 0.77, "RPBE": 1.73}}, "top_above_the_free_molecule_eV": {"covered": {"rev-vdW-DF2": -0.89, "r²SCAN+rVV10": -1.6, "optB88-vdW": -1.02, "RPBE": 2.6, "range": "4.20 eV, 275% of their mean size (0.71 eV without RPBE)", "signs": "differ, but only by RPBE's"}, "clean": {"rev-vdW-DF2": -2.57, "r²SCAN+rVV10": -3.56, "optB88-vdW": -2.55, "RPBE": 1.39}}, "rise_of_the_top_from_the_clean_face_eV": {"rev-vdW-DF2": 1.68, "r²SCAN+rVV10": 1.96, "optB88-vdW": 1.53, "RPBE": 1.21, "range": "0.75 eV, 47% of their mean size (0.43 eV without RPBE)", "signs": "agree"}, "rates": {"about": "By transition-state theory, at kT/h over the highest in free energy of the top and the two sides, with no tunnelling, diffusion or count of equivalent paths. Where two fragments meet, a constant is per site, and is to be multiplied by both coverages. The adsorbate's atoms vibrate harmonically on a rigid slab, with imaginary modes and those under 50 cm⁻¹ raised to that, which understates the entropy of what is loosely bound. They leave out the layer's own vibrations and the entropy of its arrangements. The products apart have no energy here, so no rise to them is counted.", "°C": [200, 300, 400], "forward": {"rev-vdW-DF2_zero_point_change_to_the_top_eV": -0.21, "rev-vdW-DF2_prefactor_over_the_top_at_300_°C_per_s": "7.5e+12", "log10_rate_constant_per_s": {"rev-vdW-DF2": [2.4, 4.3, 5.7], "r²SCAN+rVV10": [1.9, 3.9, 5.3], "optB88-vdW": [1.5, 3.6, 5.0], "RPBE": [2.3, 4.2, 5.6], "range": [0.9, 0.7, 0.7], "range_without_RPBE": [0.9, 0.7, 0.7]}}, "from_the_gas": {"about": "Of an ideal gas that is trapped at every collision, and then either leaves or takes this step, on 15 sites a nm². It assumes a free way to where the path begins, which may be a ready hole in the layer, so the real chance may be orders of magnitude lower.", "collisions_per_site_and_s_at_10_Pa": [3600.0, 3300.0, 3100.0], "log10_chance_per_collision_if_the_way_in_is_free": {"rev-vdW-DF2": [0.0, -0.1, -0.7], "r²SCAN+rVV10": [0.0, 0.0, 0.0], "optB88-vdW": [0.0, 0.0, -0.1], "RPBE": [-34.5, -29.9, -26.7], "range": [34.5, 29.9, 26.7], "range_without_RPBE": [0.0, 0.1, 0.7]}}}, "in_rev-vdW-DF2": {"apart": {"Ir(acac)3*": "C to 1 Ir (×3); O to 1 Ir"}, "along_the_path": {"before": {"eV_against_the_top_on_the_structures_mesh": -1.14, "parting_C8–H9_Å": 1.1, "bonded": "C to 1 Ir (×3); O to 1 Ir"}, "top": {"eV_against_the_top_on_the_structures_mesh": 0.0, "parting_C8–H9_Å": 1.72, "bonded": "C to 1 Ir (×3); H to 2 Ir; O to 1 Ir"}, "after": {"eV_against_the_top_on_the_structures_mesh": -0.2, "parting_C8–H9_Å": 2.42, "bonded": "C to 1 Ir (×3); H to 2 Ir; O to 1 Ir"}}, "at_the_top": {"bonds_to_the_slab_Å": {"C8–Ir(s)": [2.04], "H9–Ir(s)": [1.8, 1.87], "C20–Ir(s)": [2.17], "O21–Ir(s)": [2.17], "C22–Ir(s)": [2.18]}, "own_bonds_Å": {"C2–C6": 1.5, "Ir1–O7": 2.01, "C6–O7": 1.27, "C6–C8": 1.45, "C8–C10": 1.42, "C10–C11": 1.5, "Ir1–O15": 2.02, "C10–O15": 1.29, "C16–C20": 1.5, "Ir1–O21": 2.09, "C20–O21": 1.4, "C20–C22": 1.45, "C22–C24": 1.47, "C24–C25": 1.49, "Ir1–O29": 2.01, "C24–O29": 1.26, "C30–C34": 1.5, "Ir1–O35": 2.01, "C34–O35": 1.29, "C34–C36": 1.4, "C36–C38": 1.4, "C38–C39": 1.5, "Ir1–O43": 2.0, "C38–O43": 1.29}, "bader_charge_e": 0.22, "bader_charges_e": {"Ir1": 1.58, "C2": 0.01, "C6": 0.78, "O7": -1.02, "C8": -0.22, "C10": 0.73, "C11": 0.01, "O15": -1.03, "C16": 0.03, "C20": 0.43, "O21": -0.98, "C22": -0.12, "C24": 0.81, "C25": 0.01, "O29": -1.03, "C30": 0.02, "C34": 0.72, "O35": -1.06, "C36": -0.04, "C38": 0.72, "C39": 0.03, "O43": -1.04}, "work_function_eV": {"the_layer_alone": 6.59, "with_it": 4.6}, "wavenumbers_cm-1": "553i 6i 30 34 53 62 66 69 74 78 100 113 128 133 136 155 169 169 175 193 199 210 214 219 238 239 251 260 268 275 282 306 309 324 346 372 396 416 424 442 451 469 474 516 530 539 566 590 615 619 628 651 652 681 684 694 779 784 819 879 887 926 929 947 966 980 988 989 994 1005 1006 1006 1007 1016 1019 1022 1098 1118 1189 1193 1210 1230 1267 1332 1333 1334 1336 1339 1345 1351 1353 1380 1392 1395 1399 1403 1405 1408 1415 1421 1422 1422 1426 1432 1451 1465 1506 1521 1529 2921 2924 2927 2954 2955 2959 2987 2988 2998 3004 3010 3016 3018 3023 3045 3049 3058 3058 3063 3114", "to_the_nearest_spectators_Å": ["H18–O(l) 2.31", "H28–O(l) 2.32", "H17–O(l) 2.69"], "structure_Å": "Ir1 0.00 0.00 3.69; C2 -1.58 -3.70 2.37; H3 -1.19 -4.51 1.75; H4 -1.70 -4.08 3.40; H5 -2.58 -3.40 2.02; C6 -0.66 -2.52 2.44; O7 -1.16 -1.50 3.01; C8 0.70 -2.52 1.95; H9 1.21 -3.96 1.17; C10 1.79 -2.00 2.70; C11 3.21 -2.36 2.40; H12 3.31 -3.28 1.82; H13 3.67 -1.54 1.82; H14 3.77 -2.44 3.35; O15 1.63 -1.18 3.69; C16 1.89 2.92 2.04; H17 1.80 3.99 1.80; H18 2.70 2.48 1.44; H19 2.17 2.81 3.10; C20 0.60 2.19 1.81; O21 0.68 0.79 1.88; C22 -0.68 2.80 2.11; H23 -0.66 3.88 2.32; C24 -1.79 2.16 2.82; C25 -3.16 2.74 2.77; H26 -3.73 2.46 3.66; H27 -3.69 2.33 1.89; H28 -3.14 3.83 2.63; O29 -1.65 1.15 3.57; C30 2.05 2.77 6.22; H31 2.07 2.91 7.30; H32 3.07 2.59 5.85; H33 1.70 3.70 5.74; C34 1.17 1.62 5.81; O35 1.10 1.45 4.53; C36 0.52 0.85 6.78; H37 0.68 1.14 7.82; C38 -0.32 -0.25 6.57; C39 -0.93 -0.98 7.73; H40 -2.02 -1.00 7.62; H41 -0.58 -2.02 7.74; H42 -0.67 -0.51 8.69; O43 -0.63 -0.76 5.43; Ir(s) 0.75 -2.66 -0.09; Ir(s) 1.31 -5.29 -0.05; Ir(s) -0.37 2.73 -0.05; Ir(s) 0.16 0.06 -0.09; O(l) 3.58 0.71 0.25; O(l) -2.92 5.01 0.65; O(l) 2.48 6.06 0.23"}}, "notes": ["In RPBE the reactant lies above the free molecule at this structure, so barriers and rates from that state mean little there."], "doubts": ["The barrier to getting through the layer from the gas has no estimate here, and may be what limits this step."], "run_times": ["a search for a fragment's layers with the learned potential PET-MAD (158 atoms): 4,424 s on 16 vCPUs (AMD EPYC).", "anneals by molecular dynamics, and relaxations with a learned potential, and not DFT (130 atoms): 106 s on one shared H100.", "relaxations with a learned potential, and not DFT (130 atoms): 1 s on one shared H100.", "rev-vdW-DF2 relaxation of a slab in our DFT code, 5 runs (130 atoms): 204 to 519 s each on 16 vCPUs (AMD EPYC, Intel Xeon).", "rev-vdW-DF2 single point on a slab in our DFT code, with a search for lower electronic states, 3 runs (130 atoms): 193 to 606 s each on 16 vCPUs (AMD EPYC, Intel Xeon).", "a search for a fragment's poses with the learned potential PET-MAD (163 atoms): 3,095 s on 16 vCPUs (AMD EPYC).", "a search for a step's saddles with the learned potential PET-MAD, 4 runs (163 to 173 atoms): 1,440 to 3,804 s each on 16 vCPUs (AMD EPYC, Intel Xeon).", "a search for a fragment's poses among spectators with the learned potential PET-MAD (173 atoms): 1,421 s on 16 vCPUs (AMD EPYC).", "rev-vdW-DF2 search for a saddle and its ends in our DFT code, with the learned potential PET-MAD choosing the steps, 3 runs (173 atoms): 2,346 to 7,636 s each on 16 vCPUs (AMD EPYC).", "r²SCAN+rVV10 single point on a slab in our DFT code, with a search for lower electronic states, 2 runs (130 to 173 atoms): 275 to 535 s each on 16 vCPUs (AMD EPYC, Intel Xeon).", "optB88-vdW single point on a slab in our DFT code, with a search for lower electronic states, 2 runs (130 to 173 atoms): 130 to 268 s each on 16 vCPUs (AMD EPYC, Intel Xeon).", "RPBE single point on a slab in our DFT code, with a search for lower electronic states, 2 runs (130 to 173 atoms): 181 to 205 s each on 16 vCPUs (Intel Xeon).", "a run of our DFT code that needed more memory (173 atoms): 1,100 s on 16 vCPUs (AMD EPYC).", "rev-vdW-DF2 single point on a slab in our DFT code, with a search for lower electronic states (173 atoms): 351 s on 32 vCPUs (AMD EPYC).", "rev-vdW-DF2 force constants of an adsorbate by finite differences in our DFT code, 8 runs (173 atoms): 1,663 to 5,882 s each on 16 vCPUs (AMD EPYC, Intel Xeon)."]}